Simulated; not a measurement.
{"formula": "MgMn6O12", "space_group": "Cc", "property": "effective masses", "method": {"name": "r²SCAN+U without spin–orbit coupling or phonons, as the bare bands' conductivity masses, averaged over each edge's carriers at 300 K", "program": "The DFT code and BoltzTraP2 26.3.1"}, "notes": ["A carrier's mass is the harmonic mean over directions.", "The distance to the next band is the least at one k-point, among the states within 0.1 eV of the edge.", "The moments are held in their order, which a real crystal may have lost at 300 K. Another order, even of nearly the same energy, can halve or double a heavy mass.", "Values are capped at 50 mₑ. A heavier mass is only rough, and the interpolation's noise can make it far too light.", "The calculated cell is nearly 4 copies of a smaller one. That folds the bands, so the next band can be the same one, brought from another wavevector.", "These masses can depend strongly on the U, and with the same U two codes differed by a quarter in one of our tests. Real carriers in such a crystal may hop as small polarons, which are left out.", "The remaining notes are on the crystal's structure and ground state.", "In our tests on oxides, the gap in r²SCAN with a U missed measured ones by 0.5 eV on average, and was about as often too wide as too narrow.", "r²SCAN+U can choose the wrong magnetic order, or give one to a crystal that really has none."], "caution": "Some of these results are doubtful; see the notes after them.", "values": {"electron_mass_mₑ": 10, "electron_masses_by_direction_mₑ": {"along b": 5.2, "at 26° from the normal to the bc plane": 12, "at 7° from [10−1]": 37}, "electron_density_of_states_mass_mₑ": 10, "effective_density_of_conduction_states_at_300_K_per_cm3": 7.9e+20, "distance_to_the_next_conduction_band_of_its_spin_eV": 0.01, "hole_mass_mₑ": 10, "hole_masses_by_direction_mₑ": {"along b": 5.0, "at 2° from [10−1]": 12, "at 24° from [101]": "over 50"}, "hole_density_of_states_mass_mₑ": 11, "effective_density_of_valence_states_at_300_K_per_cm3": 9.4e+20, "distance_to_the_next_valence_band_of_its_spin_eV": 0.02}, "structure": {"cell": {"a": 9.745, "b": 5.67, "c": 14.284, "beta": 94.14}, "sites": [["Mg", "4a", 0.0007, 0.126, -0.0002], ["Mn", "4a", 0.0156, 0.1245, 0.3042], ["Mn", "4a", 0.0213, 0.3743, 0.8013], ["Mn", "4a", 0.2333, 0.3751, 0.4717], ["Mn", "4a", 0.2669, 0.1246, 0.9741], ["Mn", "4a", 0.2697, 0.1236, 0.6544], ["Mn", "4a", 0.2697, 0.373, 0.1544], ["O", "4a", 0.1045, 0.3735, 0.3725], ["O", "4a", 0.1063, 0.1251, 0.8785], ["O", "4a", 0.1544, 0.1114, 0.5348], ["O", "4a", 0.1542, 0.3607, 0.0352], ["O", "4a", 0.1753, 0.1246, 0.204], ["O", "4a", 0.1766, 0.3752, 0.7032], ["O", "4a", 0.3521, 0.1418, 0.4292], ["O", "4a", 0.3545, 0.3751, 0.5874], ["O", "4a", 0.3531, 0.3909, 0.9297], ["O", "4a", 0.3641, 0.1245, 0.091], ["O", "4a", 0.4127, 0.1241, 0.7478], ["O", "4a", 0.4149, 0.3738, 0.2466]], "relaxed_in": "r²SCAN+U (U = 1.7 eV on Mn)", "starting_structure": "a calculated one from the Materials Project"}, "ground_state": {"method": "r²SCAN+U", "program": "dft", "energy_above_hull_meV_per_atom": 25, "magnetic_order": "antiferromagnetic"}, "notes_on_the_results": {"notes": ["Holes: 4.98 mₑ along b, 11.5 at 2° from [10−1] and 180 at 24° from [101], with a harmonic mean of 10.2. Their density-of-states mass, with all bands and valleys, is 11.2 mₑ. At the edge's own wavevector, the next band of its spin lies 0.09 eV lower. Among the states within 0.1 eV of the edge, that vertical distance falls to about 0.02 eV.", "The gap of these bands, 1.64 eV, is well under HSE06's, 2.88, but HSE06 can overstate the gaps of such compounds, so either may be the nearer."], "on_the_method": {"known_error": "We have no test on magnets or on bands as narrow as its electrons' and holes', whose masses depend strongly on the functional and the U, and whose real carriers often hop as small polarons."}}, "run_times": {"this_property": ["r²SCAN+U single point with band energies, 8 runs (38 atoms, 128 k-points, spin-polarised): from 99 s (bands at 2 k-points) to 7.5 min (bands at 289 k-points) on 16 vCPUs (AMD EPYC), summing to 37 min.", "BoltzTraP2, band interpolation and Boltzmann transport (38 atoms, 16 bands, 533 irreducible k-points): 9 s on 4 vCPUs (AMD EPYC).", "Together these used 9.9 vCPU-hours."]}}